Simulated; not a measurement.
{"material": "amorphous Nb₀.₉Si₀.₁O₂.₄₅ on monolayer MoSe₂", "family": "amorphous insulators on monolayer channels", "design": {"channel": "MoSe2", "host": "Nb", "guest": "Si", "share": 0.1, "nitrogen": 0}, "what": "one periodic stack of amorphous Nb₀.₉Si₀.₁O₂.₄₅ and monolayer MoSe₂, with two interfaces", "formula": "Mo12Nb30H8O85Se24Si3", "method": "A stack is periodic, with one perfect trigonal prismatic sheet of 12 formula units between the two faces of a film of the insulator. The film was melted and quenched alone by the learned potential PET-MAD, with every mass set to 25 u, and four hydrogens on each face, which extra anions balance (two H₂O in an oxide). Restraints kept it within 21 Å, the anions apart, and each hydrogen on an anion near its face. That potential, with D3's dispersion, laid the sheet on the film and set the stack's height. Then r²SCAN+rVV10 relaxed its atoms for up to about eight steps at Γ, and r²SCAN at one other k-point lined up the sheet and the film's middle by the potentials at their atoms. The insulator's edges are medians over 6 cells of the glass alone, which PET-MAD quenched and r²SCAN relaxed. They are from PBE0 with 1/ε∞ of exact exchange, in one snapshot of PET-MAD's zero-point and 300 K vibrations. The sheet is cut from the 2H crystal, as r²SCAN+rVV10 relaxes that. Its edges are the free sheet's in HSE06, each moved as spin–orbit coupling moves r²SCAN's. The code is our DFT code, but for the crystal, the spin–orbit shifts and the glass's ε∞, which are VASP's.", "check_against_measurements": {"summary": "This method failed its check, against 20 barriers for holes by photoemission on MoS₂ and WS₂ of one or more layers. A change of insulator was 1.31 eV off (root mean square), where 0.5 was allowed and predicting no change gives 1.28. The values were 1.0 eV off, and the worst, one each of TiO₂ and ZnO, 2.5 eV. Three changes of channel on silica were 0.95 eV off, against 0.57. Six conduction edges by internal photoemission were from 0.4 eV too low to 1.4 eV too high. These figures are from before hydrogen was tethered to the anions in the melt. The channel's gap, which the barrier for electrons subtracts, is unchecked, as are the density, the permittivity and the bonds.", "properties": {}}, "caveats": ["The barriers rest on the dipoles of the film's faces, which the potential and the assumed amount of hydrogen set, and the standard errors leave that out. The potential feels no long-range field, and nothing keeps a film unpolarised. So a stack's barriers are for the film's middle, between faces whose own can differ by 2 eV. An insulator that is grown on a sheet may meet it quite differently, and its screening of the sheet's gap isn't included.", "A stack has a gap if r²SCAN gives it over 0.3 eV at its one k-point. The others are averaged in, and the mean is unsound if they are the majority.", "By our own rule, a cell is partly crystallised if its cations' strongest Bragg peak is over half a perfect crystal's. Glassy ones have 0.15 to 0.4 of it, and some lie between.", "The hybrid's gaps of these glasses can miss those of real films by about 2 eV either way. Silica's is 9.9 eV against a measured 8.9 (Afanas'ev and Stesmans, 2000).", "The quick quench leaves defects in some films, such as molecules of water, or silicon with under four anions."], "this_stack": {"electron_barrier_ev": -0.158, "hole_barrier_ev": 3.579, "r2scan_gap_at_one_k_point_ev": 1.15}, "mean_of_all_stacks": {"electron_barrier_ev": -0.085, "hole_barrier_ev": 3.506, "percent_with_a_gap": 100.0}, "partly_crystallised": false, "strongest_bragg_peak_of_the_cations": 0.225, "closest_pair_across_without_hydrogen": {"atoms": "Se–O", "angstrom": 2.85}, "hydrogens_on_no_anion": 0, "oxygens_with_two_or_more_hydrogens": 1, "silicons_with_under_four_anions": 0, "quench_ps": 14.7, "structure_from_learned_potential": {"lattice_angstrom": [[11.46, 0.0, 0.0], [-5.73, 9.924, 0.0], [0.0, 0.0, 27.725]], "sites_fractional": [["Mo", 0.147, 0.6982, 0.0602], ["Se", 0.8122, 0.3669, 0.0025], ["Se", 0.8128, 0.3638, 0.1211], ["Mo", 0.3128, 0.0313, 0.06], ["Se", 0.9786, 0.6974, 0.0013], ["Se", 0.9817, 0.6999, 0.1202], ["Mo", 0.1462, 0.1978, 0.06], ["Se", 0.813, 0.8645, 0.0003], ["Se", 0.8129, 0.8682, 0.1186], ["Mo", 0.3134, 0.5317, 0.0601], ["Se", 0.9807, 0.2, 0.0002], ["Se", 0.9793, 0.1972, 0.1197], ["Mo", 0.4801, 0.8655, 0.0598], ["Se", 0.1458, 0.5306, 0.0008], ["Se", 0.1468, 0.5317, 0.1201], ["Mo", 0.4793, 0.3641, 0.0605], ["Se", 0.146, 0.0314, 0.0002], ["Se", 0.1465, 0.032, 0.12], ["Mo", 0.646, 0.6986, 0.0603], ["Se", 0.3135, 0.3649, 0.0004], ["Se", 0.3123, 0.3647, 0.1196], ["Mo", 0.8129, 0.033, 0.0592], ["Se", 0.4797, 0.698, 0.0002], ["Se", 0.4798, 0.6991, 0.1199], ["Mo", 0.6461, 0.1975, 0.0605], ["Se", 0.3125, 0.8643, 0.0001], ["Se", 0.3134, 0.8653, 0.1196], ["Mo", 0.8128, 0.5318, 0.0619], ["Se", 0.4802, 0.1982, 0.0007], ["Se", 0.4795, 0.1968, 0.1194], ["Mo", 0.9802, 0.8659, 0.0604], ["Se", 0.647, 0.5312, 0.0013], ["Se", 0.645, 0.532, 0.1205], ["Mo", 0.9794, 0.3645, 0.0607], ["Se", 0.6458, 0.0322, 0.9997], ["Se", 0.6469, 0.0312, 0.1196], ["O", 0.1571, 0.1219, 0.7703], ["O", 0.81, 0.6132, 0.8843], ["O", 0.6332, 0.971, 0.3032], ["Si", 0.1961, 0.4084, 0.4487], ["O", 0.5631, 0.6577, 0.5305], ["Nb", 0.5427, 0.2949, 0.8422], ["O", 0.4224, 0.6105, 0.7489], ["O", 0.98, 0.7781, 0.2996], ["O", 0.8387, 0.5064, 0.3404], ["O", 0.2004, 0.2699, 0.5467], ["Nb", 0.2076, 0.1196, 0.4319], ["O", 0.186, 0.2581, 0.2428], ["O", 0.6607, 0.5834, 0.6517], ["O", 0.2967, 0.0372, 0.7064], ["O", 0.4365, 0.3006, 0.2176], ["O", 0.2514, 0.3347, 0.7177], ["O", 0.372, 0.1624, 0.4028], ["Nb", 0.2006, 0.6524, 0.6124], ["Nb", 0.3258, 0.2085, 0.7277], ["O", 0.8363, 0.7427, 0.201], ["O", 0.1293, 0.9877, 0.5875], ["O", 0.8711, 0.5993, 0.5577], ["O", 0.928, 0.7517, 0.6437], ["Nb", 0.0028, 0.7982, 0.5843], ["O", 0.9176, 0.5728, 0.2389], ["O", 0.5542, 0.137, 0.8181], ["Nb", 0.2543, 0.1478, 0.5549], ["Nb", 0.8991, 0.4976, 0.8783], ["Nb", 0.4459, 0.9481, 0.303], ["O", 0.3673, 0.7092, 0.5777], ["O", 0.252, 0.5153, 0.8879], ["Nb", 0.743, 0.522, 0.3976], ["O", 0.3776, 0.7604, 0.3346], ["O", 0.4396, 0.2565, 0.7766], ["Si", 0.5131, 0.2115, 0.3747], ["O", 0.5198, 0.082, 0.3566], ["Nb", 0.0329, 0.3048, 0.5455], ["O", 0.8199, 0.9496, 0.3795], ["O", 0.0611, 0.2521, 0.8661], ["O", 0.6117, 0.4737, 0.8209], ["O", 0.6572, 0.7242, 0.8066], ["O", 0.933, 0.377, 0.8251], ["O", 0.9122, 0.7348, 0.3986], ["O", 0.8842, 0.3483, 0.5499], ["O", 0.9482, 0.3241, 0.3287], ["Nb", 0.2415, 0.4873, 0.7249], ["Nb", 0.8523, 0.4515, 0.5927], ["Nb", 0.8905, 0.8766, 0.4248], ["Nb", 0.3831, 0.5644, 0.5519], ["O", 0.5036, 0.2936, 0.327], ["O", 0.8714, 0.8058, 0.5461], ["O", 0.6396, 0.3259, 0.4045], ["O", 0.0579, 0.6167, 0.8985], ["O", 0.6163, 0.4752, 0.5553], ["O", 0.736, 0.3167, 0.2625], ["Nb", 0.7835, 0.9564, 0.3133], ["O", 0.0515, 0.3228, 0.476], ["O", 0.4469, 0.3152, 0.677], ["O", 0.1677, 0.4769, 0.5755], ["Nb", 0.2637, 0.8538, 0.7224], ["O", 0.9207, 0.8416, 0.8227], ["O", 0.3925, 0.2426, 0.8821], ["Nb", 0.052, 0.9377, 0.776], ["Nb", 0.2191, 0.6031, 0.3472], ["Nb", 0.5428, 0.4131, 0.6209], ["O", 0.781, 0.6252, 0.7461], ["O", 0.6798, 0.99, 0.7613], ["O", 0.7525, 0.7958, 0.2879], ["Nb", 0.0342, 0.5248, 0.7719], ["Nb", 0.0752, 0.3002, 0.2797], ["Nb", 0.0981, 0.8209, 0.3506], ["O", 0.4137, 0.2312, 0.586], ["O", 0.3111, 0.495, 0.489], ["O", 0.7979, 0.1212, 0.8566], ["O", 0.7541, 0.7794, 0.4647], ["O", 0.2652, 0.9176, 0.3204], ["Nb", 0.5646, 0.7796, 0.7673], ["O", 0.9558, 0.8857, 0.7194], ["O", 0.9384, 0.1016, 0.2893], ["O", 0.398, 0.8543, 0.2428], ["O", 0.416, 0.4762, 0.6016], ["O", 0.2053, 0.5108, 0.4076], ["O", 0.109, 0.9794, 0.3835], ["O", 0.9429, 0.1509, 0.5732], ["O", 0.6847, 0.344, 0.8819], ["O", 0.674, 0.7915, 0.7107], ["Nb", 0.8134, 0.6736, 0.2576], ["O", 0.2787, 0.101, 0.4918], ["O", 0.219, 0.2869, 0.4257], ["O", 0.2523, 0.7985, 0.6564], ["O", 0.4825, 0.1062, 0.2621], ["O", 0.6902, 0.3657, 0.6263], ["O", 0.1313, 0.7403, 0.5711], ["Nb", 0.777, 0.6466, 0.8216], ["O", 0.003, 0.5271, 0.6311], ["O", 0.0079, 0.3744, 0.2396], ["O", 0.4053, 0.8437, 0.7434], ["O", 0.7486, 0.5516, 0.4677], ["O", 0.2163, 0.4505, 0.3136], ["Nb", 0.7858, 0.7213, 0.6946], ["O", 0.0358, 0.4088, 0.7264], ["O", 0.6575, 0.5019, 0.2574], ["Nb", 0.6386, 0.0339, 0.8192], ["O", 0.9069, 0.5724, 0.8103], ["O", 0.0975, 0.6765, 0.7318], ["O", 0.9114, 0.3462, 0.9113], ["O", 0.0256, 0.0153, 0.4627], ["O", 0.2012, 0.5575, 0.7897], ["O", 0.6322, 0.5663, 0.3753], ["O", 0.0935, 0.593, 0.3012], ["O", 0.5279, 0.8536, 0.8305], ["O", 0.1793, 0.8852, 0.7814], ["Nb", 0.7221, 0.6363, 0.5203], ["Si", 0.9302, 0.2687, 0.8661], ["O", 0.1399, 0.7053, 0.3832], ["Nb", 0.5621, 0.2963, 0.2645], ["O", 0.2533, 0.5685, 0.6677], ["Nb", 0.9073, 0.4351, 0.2937], ["H", 0.4025, 0.8964, 0.2122], ["H", 0.4669, 0.3906, 0.2058], ["H", 0.2683, 0.2588, 0.2332], ["H", 0.0115, 0.6355, 0.2327], ["H", 0.3842, 0.2564, 0.916], ["H", 0.2775, 0.5527, 0.8558], ["H", 0.1979, 0.5532, 0.8992], ["H", 0.1421, 0.3376, 0.8746]]}, "structure_after_r2scan": {"lattice_angstrom": [[11.46, 0.0, 0.0], [-5.73, 9.924, 0.0], [0.0, 0.0, 27.725]], "sites_fractional": [["Mo", 0.2001, 0.7781, 0.0582], ["Se", 0.8672, 0.4488, 0.9978], ["Se", 0.867, 0.4453, 0.1171], ["Mo", 0.3671, 0.1115, 0.0585], ["Se", 0.0344, 0.7797, 0.998], ["Se", 0.0334, 0.778, 0.1181], ["Mo", 0.2014, 0.2786, 0.059], ["Se", 0.8678, 0.9451, 0.998], ["Se", 0.8673, 0.9466, 0.1179], ["Mo", 0.3678, 0.6125, 0.0586], ["Se", 0.0372, 0.279, 0.9987], ["Se", 0.0334, 0.2792, 0.1181], ["Mo", 0.5342, 0.9454, 0.0583], ["Se", 0.2028, 0.6131, 0.9984], ["Se", 0.1997, 0.6112, 0.1182], ["Mo", 0.5336, 0.4446, 0.0576], ["Se", 0.2008, 0.1124, 0.9987], ["Se", 0.2006, 0.1113, 0.1188], ["Mo", 0.7006, 0.779, 0.0582], ["Se", 0.3667, 0.4452, 0.9984], ["Se", 0.3685, 0.446, 0.1184], ["Mo", 0.8679, 0.1125, 0.0576], ["Se", 0.5337, 0.7786, 0.9983], ["Se", 0.5348, 0.7794, 0.1185], ["Mo", 0.7013, 0.2782, 0.0567], ["Se", 0.3669, 0.9449, 0.9983], ["Se", 0.367, 0.9448, 0.1182], ["Mo", 0.8667, 0.6134, 0.0578], ["Se", 0.5324, 0.2774, 0.9978], ["Se", 0.5372, 0.2786, 0.1171], ["Mo", 0.0341, 0.9454, 0.0584], ["Se", 0.6993, 0.6127, 0.9978], ["Se", 0.6983, 0.6099, 0.1172], ["Mo", 0.0346, 0.4458, 0.0574], ["Se", 0.6998, 0.1097, 0.9976], ["Se", 0.7018, 0.1133, 0.1177], ["O", 0.1421, 0.0839, 0.7764], ["O", 0.7959, 0.5712, 0.8893], ["O", 0.6163, 0.965, 0.3033], ["Si", 0.1836, 0.3966, 0.446], ["O", 0.5369, 0.593, 0.5304], ["Nb", 0.5242, 0.2514, 0.8457], ["O", 0.4054, 0.5755, 0.7475], ["O", 0.9566, 0.7747, 0.3002], ["O", 0.8171, 0.5053, 0.3372], ["O", 0.2135, 0.282, 0.5472], ["Nb", 0.1915, 0.1062, 0.4287], ["O", 0.1689, 0.2646, 0.2406], ["O", 0.6472, 0.5395, 0.6602], ["O", 0.2718, 0.9942, 0.7123], ["O", 0.4108, 0.292, 0.2171], ["O", 0.2342, 0.2955, 0.7193], ["O", 0.3562, 0.1579, 0.3988], ["Nb", 0.1776, 0.6218, 0.6123], ["Nb", 0.304, 0.1673, 0.7321], ["O", 0.8416, 0.7596, 0.2003], ["O", 0.1136, 0.9704, 0.582], ["O", 0.8872, 0.6002, 0.5471], ["O", 0.9137, 0.7244, 0.643], ["Nb", 0.9875, 0.7779, 0.5837], ["O", 0.9069, 0.5774, 0.2362], ["O", 0.5377, 0.0965, 0.8192], ["Nb", 0.2415, 0.1369, 0.5529], ["Nb", 0.8839, 0.4537, 0.885], ["Nb", 0.4333, 0.9487, 0.3002], ["O", 0.3453, 0.6563, 0.5808], ["O", 0.2331, 0.4706, 0.8906], ["Nb", 0.727, 0.5173, 0.3959], ["O", 0.3648, 0.7582, 0.3346], ["O", 0.4249, 0.2219, 0.7785], ["Si", 0.4987, 0.2107, 0.3708], ["O", 0.504, 0.0797, 0.3539], ["Nb", 0.0048, 0.2857, 0.5413], ["O", 0.8057, 0.9338, 0.378], ["O", 0.0424, 0.2066, 0.8725], ["O", 0.5928, 0.4337, 0.826], ["O", 0.6375, 0.6796, 0.8091], ["O", 0.9194, 0.3347, 0.8304], ["O", 0.8995, 0.7175, 0.4002], ["O", 0.851, 0.3166, 0.5484], ["O", 0.9386, 0.3364, 0.3269], ["Nb", 0.2213, 0.4477, 0.7259], ["Nb", 0.816, 0.4307, 0.5852], ["Nb", 0.8802, 0.8637, 0.4233], ["Nb", 0.3512, 0.5061, 0.5542], ["O", 0.4924, 0.2952, 0.3235], ["O", 0.8434, 0.7854, 0.5535], ["O", 0.6238, 0.3204, 0.4022], ["O", 0.0484, 0.5738, 0.8978], ["O", 0.6499, 0.4594, 0.5658], ["O", 0.7235, 0.3191, 0.2605], ["Nb", 0.7695, 0.9556, 0.3125], ["O", 0.0384, 0.3124, 0.4735], ["O", 0.4268, 0.2659, 0.6786], ["O", 0.139, 0.4435, 0.5757], ["Nb", 0.242, 0.8114, 0.7277], ["O", 0.9015, 0.7971, 0.8267], ["O", 0.3718, 0.1917, 0.8845], ["Nb", 0.039, 0.8976, 0.7825], ["Nb", 0.2069, 0.6058, 0.3486], ["Nb", 0.5323, 0.3744, 0.6277], ["O", 0.77, 0.5883, 0.7505], ["O", 0.6627, 0.9492, 0.7639], ["O", 0.7368, 0.7995, 0.2838], ["Nb", 0.0155, 0.4797, 0.7773], ["Nb", 0.0594, 0.3071, 0.2773], ["Nb", 0.0822, 0.7991, 0.3476], ["O", 0.4011, 0.2062, 0.5827], ["O", 0.2958, 0.48, 0.4874], ["O", 0.7807, 0.0767, 0.8586], ["O", 0.754, 0.7683, 0.4675], ["O", 0.2477, 0.9072, 0.319], ["Nb", 0.5493, 0.738, 0.7705], ["O", 0.954, 0.8438, 0.7239], ["O", 0.9204, 0.1091, 0.2902], ["O", 0.3822, 0.855, 0.2405], ["O", 0.4133, 0.4415, 0.6052], ["O", 0.1938, 0.5007, 0.4058], ["O", 0.0913, 0.9593, 0.3832], ["O", 0.9461, 0.1258, 0.5632], ["O", 0.6637, 0.2988, 0.885], ["O", 0.6688, 0.7567, 0.7151], ["Nb", 0.8007, 0.6784, 0.2548], ["O", 0.266, 0.0954, 0.4894], ["O", 0.2002, 0.2728, 0.4221], ["O", 0.2302, 0.7537, 0.6622], ["O", 0.4743, 0.107, 0.2613], ["O", 0.6774, 0.3269, 0.6296], ["O", 0.1326, 0.7297, 0.5746], ["Nb", 0.7609, 0.6004, 0.8266], ["O", 0.9737, 0.5059, 0.6219], ["O", 0.996, 0.388, 0.238], ["O", 0.3859, 0.8062, 0.748], ["O", 0.7248, 0.5299, 0.4676], ["O", 0.1992, 0.4583, 0.3099], ["Nb", 0.778, 0.6862, 0.6991], ["O", 0.015, 0.3667, 0.7302], ["O", 0.6452, 0.5017, 0.2517], ["Nb", 0.6201, 0.9918, 0.8217], ["O", 0.882, 0.5215, 0.8152], ["O", 0.0766, 0.6348, 0.7386], ["O", 0.8872, 0.2981, 0.9159], ["O", 0.0127, 0.0054, 0.4614], ["O", 0.1855, 0.5152, 0.7923], ["O", 0.6178, 0.5663, 0.3756], ["O", 0.0781, 0.614, 0.306], ["O", 0.5109, 0.811, 0.8331], ["O", 0.1643, 0.8438, 0.7893], ["Nb", 0.7128, 0.6185, 0.5212], ["Si", 0.9116, 0.2231, 0.871], ["O", 0.1341, 0.7024, 0.3887], ["Nb", 0.5484, 0.3, 0.2603], ["O", 0.2205, 0.5204, 0.6687], ["Nb", 0.8926, 0.4417, 0.2902], ["H", 0.3877, 0.8912, 0.2085], ["H", 0.4342, 0.37, 0.197], ["H", 0.2484, 0.2575, 0.2323], ["H", 0.9959, 0.636, 0.2235], ["H", 0.3587, 0.1926, 0.919], ["H", 0.259, 0.5071, 0.8584], ["H", 0.1834, 0.5135, 0.9021], ["H", 0.1231, 0.2924, 0.8812]]}, "definitions": "The barrier for holes is the channel's valence edge less the insulator's, and that for electrons is the insulator's conduction edge less the channel's. By our own rule, the glass's valence edge passes over one filled level for every 20 anions, which in oxides usually puts it 0.2 to 0.7 eV under the highest, and with nitrogen can put it further. Its conduction edge passes over up to as many empty levels that are spread over fewer than ten atoms.", "run_times": ["r²SCAN and HSE06 on the channel in our DFT code, 2 runs (3 to 12 atoms): 10 to 58 s each on 16 vCPUs (AMD EPYC).", "melt, quench and vibrations of the glass with PET-MAD, 6 runs (100 atoms): 766 to 1,734 s each on 4 vCPUs (AMD EPYC, Intel Xeon).", "r²SCAN relaxation of the glass in our DFT code, 6 runs (100 atoms): 225 to 1,044 s each on 16 vCPUs (AMD EPYC, Intel Xeon).", "levels of the glass in our DFT code, once with HSE06 and twice with dielectric-dependent PBE0, 6 runs (100 atoms): 267 to 774 s each on 16 vCPUs (AMD EPYC, Intel Xeon).", "melt and quench of the film with PET-MAD, 16 runs (126 atoms): 2,004 to 3,536 s each on 4 vCPUs (AMD EPYC).", "relaxation of the sheet on the film with PET-MAD and D3, 16 runs (162 atoms): 391 to 1,200 s each on 4 vCPUs (AMD EPYC).", "r²SCAN+rVV10 relaxation of the stack in our DFT code, 16 runs (162 atoms): 89 to 270 s each on 16 vCPUs (AMD EPYC, Intel Xeon)."]}